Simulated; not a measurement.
{"formula": "Cs2Sn(NH2)6", "space_group": "P-3", "property": "point defect", "of": {"defect": "Sb on Sn's site"}, "method": {"name": "DD-RSH-CAM supercell at one k-point, with the atoms held where r²SCAN+rVV10 left them after a search in PBEsol, and corrected for its size", "program": "VASP 6.6.1, with our DFT code for the band gap and the permittivities, and pydefect 0.10.1 for the correction", "known_error": "Seventeen donors' levels were 0.19 eV from measured ones on average, but the six deeper than 0.1 eV were 0.4 off and the worst 1.7."}, "notes": ["Charges from +1 to −1 were calculated, in a supercell of 126 atoms whose images lie 11.9 Å apart. There, at one mean-value k-point, away from Γ, VASP relaxed eleven defect structures with PBEsol, and then, with r²SCAN+rVV10, the best at each charge that the defect held. A relaxation stops, often at its first step in the second functional, once it is predicted to gain under 4 meV more in the first or 8 meV in the second, and that gain is counted. One that runs out of steps may have up to 50 meV left. The size correction (after Kumagai and Oba) uses a static permittivity of 5.7 to 6.5 by axis.", "VASP then ran DD-RSH-CAM on four of the defect's structures and on the perfect cell, with the atoms held. Those are the states that were stable in r²SCAN or might become so, and the hybrid hasn't tested any other charge. The valence-band top is the perfect cell's highest level, moved by r²SCAN's step from its k-point to the true top, and the gap of 6.0 eV is DD-RSH-CAM's by our DFT code. These values leave out spin–orbit coupling, which narrows the ground state's gap by 0.03 eV. DD-RSH-CAM's share of exact exchange falls from 100% at short range to 32% at long range, which is the inverse of the crystal's electronic permittivity, and is half way between at 0.4 Å.", "Only the nearest neighbours are listed, so longer bonds may be left out.", "The remaining notes are on the crystal's structure and ground state.", "The gap in r²SCAN+rVV10 is typically 20 to 30% too narrow, by our tests."], "caution": "Some of these results are doubtful; see the notes after them.", "values": {"host_band_gap_eV": 5.96, "stable_charges": null, "transition_levels": [{"charges": "+1/-1", "above_valence_band_eV": null, "below_conduction_band_eV": null}]}, "structure": {"cell": {"a": 6.869, "c": 5.554}, "sites": [["Cs", "2d", "1/3", "2/3", 0.2402], ["Sn", "1a", 0, 0, 0], ["N", "6g", 0.1071, 0.3028, 0.7824], ["H", "6g", 0.0682, 0.2584, 0.6064], ["H", "6g", 0.1269, 0.7226, 0.7853]], "relaxed_in": "r²SCAN+rVV10", "starting_structure": "a calculated one from the Materials Project"}, "ground_state": {"method": "r²SCAN+rVV10", "program": "our DFT code", "energy_above_hull_meV_per_atom": 0, "magnetic_order": "none"}, "notes_on_the_results": {"notes": ["As the Fermi level rises through the gap, the defect's charge seems to go from +1 to −1. (+1/−1) isn't settled: at a charge of 0, the study in r²SCAN, with self-interaction taken out, traps its electron, and the hybrid binds it less than that study does, and by under 0.6 eV if at all, on a structure from that study. Whatever that state's energy, the charges +1 and −1 cross 4.93 eV above the valence-band top and 1.04 eV below the conduction-band bottom, so the donor level is at least that deep. The charge of −1 may not be stable at all, since the state at a charge of 0 may lie lower.", "Counting from the valence-band top, the study from r²SCAN+rVV10's energies, in HSE06's gap of 4.2 eV, has (+1/0) at 2.96 eV; (0/−1) unsettled at 3.65 eV. That puts (+1/0) 1.28 eV below HSE06's conduction-band bottom. That study's energy at a charge of 0 isn't plain r²SCAN's, whose self-interaction tends to spread a carrier. The trapped electron's energy is taken from its orbital, as calculated in the same structure without that carrier. Not all of that study's levels are settled.", "At a charge of +1, it has 6 N at 2.11 Å, where Sn had 6 N at 2.19 Å. At a charge of −1, it has 5 N at 2.13 to 2.48 Å, where Sn had 6 N at 2.19 Å (of which 1 N is now 3.37 Å away), and one N atom has moved 1.2 Å away from the defect's site.", "At a charge of −1, DD-RSH-CAM leaves a force of 1.3 eV/Å, net of any in the perfect cell, on an atom, so that state might gain up to some tenths of an eV by relaxing. With self-interaction taken out, the study in r²SCAN traps an electron 1.28 eV from the conduction-band bottom, at a charge of 0. Methods can differ by half an eV or more on such a carrier, even on one structure.", "These further numbers aren't settled. A state at a charge of 0 isn't counted, since a carrier is bound less than in r²SCAN with its self-interaction taken out. If it is counted, then by DD-RSH-CAM's own states, at +1, 0 and −1, the metastable (+1/0) lies 0.25 eV below the conduction-band bottom."]}, "run_times": {"this_property": ["Our DFT code, r²SCAN DFPT permittivity and Born charges with their ground state (21 atoms, 4×4×4 k-mesh, further k-points of its own for the field's response): 15 s on 16 vCPUs (AMD EPYC).", "Our DFT code, RPA@r²SCAN dielectric matrix at one q-point with its ground state (21 atoms, 3 k-points, 947 empty bands, 150 eV screening cutoff): 15 s on 16 vCPUs (Intel Xeon).", "Our DFT code, DD-RSH-CAM single point (21 atoms, 36 k-points): 29 s on 16 vCPUs (Intel Xeon).", "Our DFT code, r²SCAN single point (21 atoms, 4×4×4 k-mesh): 10 s on 4 vCPUs (AMD EPYC).", "Our DFT code, r²SCAN single point (21 atoms, 180 k-points): 7 s on 16 vCPUs (AMD EPYC).", "Our DFT code, r²SCAN single point with band energies (21 atoms, 4×4×4 k-mesh, bands at 62 k-points): 8 s on 16 vCPUs (AMD EPYC).", "Our DFT code, r²SCAN single point with band energies (21 atoms, 4×4×4 k-mesh, bands at 3 k-points): 8 s on 4 vCPUs (AMD EPYC).", "Our DFT code, HSE06 single point (21 atoms, 36 k-points): 24 s on 16 vCPUs (AMD EPYC).", "Our DFT code, r²SCAN single point with band energies (21 atoms, 96 k-points, bands at 4 k-points): 12 s on 4 vCPUs (Intel Xeon).", "Our DFT code, r²SCAN DFPT Γ-point phonons, permittivity and Born charges with their ground state (21 atoms, 4×4×4 k-mesh, further k-points of its own for the field's response): 22 s on 16 vCPUs (AMD EPYC).", "pydefect, finite-size charge corrections, 18 runs: 2 to 3 s each on 4 vCPUs (AMD EPYC), summing to 45 s.", "Its runs, timed or not, include those on the perfect crystal, and the semilocal search for the defect's structures."]}}